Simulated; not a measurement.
{"film": "amorphous In–Ga–Zn oxide (In:Ga:Zn = 4:1:1)", "defect": "one added H", "series": "Added H atoms in amorphous In–Ga–Zn oxide (In:Ga:Zn = 4:1:1), from site to site", "method": "Plane-wave PAW DFT in our DFT code, at the one k-point (¼, ¼, ¼) and at the film's own fixed lattice. r²SCAN found the structures, with the middle of a smooth cutoff at 330 eV in the searches and then at 540 eV. HSE06, DD-PBE0 and HISS are single points at those structures, at 510 eV. DD-PBE0 has 1/ε∞ = 0.257 of exact exchange, by the film's calculated ε∞, and HISS is a double range-separated hybrid. An even number of electrons was relaxed without spin, and then tested for a lower magnetic state in r²SCAN, but in the hybrids only at saddles with a narrow gap. \"HSE06, relaxed\" is no single point, but has each structure converged again in HSE06. At each charge DFT relaxed starting structures about the site, and for a full shell that stayed there a learned potential proposed more. The lowest form at the site was taken, which needn't be the lowest in the cell. Where hops were searched, it then settled, step by step, into any lower minimum that it reaches with its electrons kept, either over less than 0.2 eV or, if that minimum is no hop away, by a way no higher than its lowest hop. Values are for the settled form unless they say otherwise. H was searched throughout one sphere, of radius 3.5 Å about an O, so its forms lie at different places. At +1 it's a hydroxyl. At −1 it was searched as H⁻ on metal, and separately as a hydroxyl beside two electrons that metals trap within 4.2 Å of the H, and a level takes the lower of those in each method unless it says otherwise. That second search mostly began by drawing two metals together as the O between them made way. It had no learned potential, hops or settling, so how fast its form arises is unknown, and charge 0 wasn't started from it. A hop moves an O or H by over 1.5 Å to another site, or changes what an H is bonded to. It keeps any trapped electrons at every minimum and saddle on its way, and in r²SCAN has a barrier back of at least 0.15 eV. Its barrier is r²SCAN's highest saddle over the start, with no zero-point energy or correction for images. Where it has several, those within 0.1 eV of that one were tested too, and some lower ones, as where its prefactor is large. Its rate adds the waiting time over any of them that lengthens the wait by a quarter or more in some method. An untested one may still be the slowest. A rate is along that one way, and counts no time in any minimum but the start. A hop's end may fall further. A single hop may be undone, so these aren't the activation energies of diffusion. Climbing-image nudged elastic bands (NEBs) ran towards the likeliest neighbouring minima. A saddle was sought at each hump, and any that converged was relaxed down both sides, until saddles, or NEBs with no hump, joined the two ends, or a few rounds had run. The lowest hops found are given, with each sort of end in turn. Rates are from harmonic transition-state theory with quantum modes and no thermal expansion, times Skodje and Truhlar's tunnelling factor for a parabolic barrier. A prefactor is one saddle's rate divided by exp(−barrier/kT), so it includes the zero-point energy, which the barrier leaves out. Every method's rate has r²SCAN's prefactor, in which any other mode within 15 cm⁻¹ of zero counts as 15. The modes are the whole cell's, at the lower cutoff. Structures and charges are r²SCAN's. In, Ga and Zn count as bonded to O within 2.65, 2.35 and 2.5 Å, and to H within 2.45, 2.2 and 2.25. A bond to O is broken or made if it passes that by 0.15 Å on both sides. Coordinates are in Å from the O, the vacant site, the H or the middle of two H.", "film's_making": "The film is modelled by 7 cubic, periodic and stoichiometric cells of 174 atoms, with no surface and no hydrogen of their own. A learned potential cooled each from a melt, at 10 K/ps from 1,900 to 700 K, at no pressure. 1 more of this film's cells was dropped for beginning to crystallise. r²SCAN relaxed the cells to zero pressure, though a cube keeps a shear stress of about 1 GPa, and aged them: it put a vacancy (neutral, and +2) or a proton at each O, or a hydride beside each metal atom, relaxed, undid that and relaxed again, and kept any form that was over 0.04 eV lower with no O–O or metal–metal bond. A wider search can still find lower ones. A sputtered or ALD film isn't made so, and its structure may differ.", "known_errors": "At 34 sites r²SCAN's search was repeated with twice the effort and another seed. Of their 50 lowest barriers, 37 stayed within 0.05 eV. The rest moved by a median of 24%, and three several-fold, mostly as the defect began in another form. At the full cutoff and with opposite finite differences, 12 hops' r²SCAN prefactors moved by 0.08 of a decade (root mean square; 20%), but the harmonic approximation itself wasn't tested. Converged again in cells eight times as large, in r²SCAN at the lower cutoff, 61 barriers moved by 0.10 eV (root mean square; 12% of their mean), and most where the defect rearranges the film widely. Nine more had saddles whose filled level lay over r²SCAN's conduction edge or within 0.3 eV of it, and at least four of those ionised. Even with their electrons kept at the defect, the nine fell by 25% on average (17% in HSE06 at those structures), and two by over 75%. At the same structures, 31 r²SCAN barriers differed in VASP by 0.05 eV (root mean square; 6%). Against the RPA at the same structures, 36 barriers of defects with H were on average 12% lower in r²SCAN, and 7 to 8% in HSE06 and DD-PBE0, while HISS's scattered by 12%. For 24 of bare vacancies, the root mean square difference was 5% in HSE06 and DD-PBE0, 10% in r²SCAN and 14% in HISS. ", "lab_check": "We found no measurement of single hops in a film, or of H⁻'s, so only H⁺'s long-range diffusion was tested. For H⁺ in crystalline In₂O₃, HSE06's diffusivity at 450 °C was 6 times the measured one, within our bar of 30 times, but its activation energy was 44% (0.21 eV) too high, which misses our bar of 25%. In amorphous InGaZnO₄, HSE06's diffusivity (a geometric mean of eight cells) was off from four measured ones by a factor of 12 (from the logarithms' root mean square), within the bar of 30, being about 12 times too low at 100 °C and 19 times too high at 400. Its activation energy was 54% (0.44 eV) over the slope through those four, which misses the bar of 25%, and the other methods' were 46 to 68% over. The search was widened after the first comparison, in which HSE06 had a factor of 14 and 61%. The four are from one study, by way of a later paper's figure, of films rich in H whose ratio we took to be 1:1:1, and don't lie on one line: deuterium's slope up to 200 °C is 0.89 eV, and H's from 300 °C is 1.29. In crystalline ZnO, where we set no bar as measured slopes disagree, HSE06's diffusivity at 300 °C was about 85 times two measured ones, which traps may lower. Models of films' anneals and transistors' drift that were built on like calculations have missed their tests against measurements.", "cell": {"atoms": "In48 Ga12 Zn12 O102", "side_Å": 13.05, "film's_density_g/cm³": 6.37}, "site": "cell 4, site 98, an O that was chosen at random, apart from its cell's others", "charges": [{"charge": "+1", "start": {"hydrogen_is": "a hydroxyl", "hydrogen": [{"nearest_O_Å": 0.974, "next_O_Å": 2.45, "between_those_O_Å": 2.89, "nearest_O's_metals": "In at 2.20 Å (6 O), Zn at 2.23 Å (4 O), In at 2.33 Å (6 O)", "Bader_charge_e": 0.58}]}, "search": "14 relaxations at neighbouring places, 31 NEBs and 43 saddles", "hops": [{"hop": "the proton moves to another O", "saddles_on_the_way": 2, "H_moves_Å": [4.08], "film's_change": {"furthest_move": "O by 0.57 Å", "move_over_0.5_Å": "1 O", "bonds_broken": "1 In–O", "bonds_made": "1 Zn–O"}, "saddle": {"its_unstable_mode_moves_most": "H", "hydrogen": [{"nearest_O_Å": 1.085, "next_O_Å": 1.37, "between_those_O_Å": 2.42, "nearest_O's_metals": "Zn at 1.97 Å (3 O), Zn at 2.02 Å (4 O), In at 2.36 Å (5 O), In at 2.54 Å (6 O)", "Bader_charge_e": 0.61}], "atoms_within_3.5_Å_of_the_moving_H_xyz": "H 0.00 0.00 0.00; O 0.94 -0.30 0.46; O -0.89 0.41 -0.96; Zn 1.61 0.47 -1.23; In 0.03 -2.38 -0.19; Zn 0.85 0.97 2.03; O -0.21 2.37 1.04; In -2.10 1.67 0.19; O -1.23 -2.01 1.38; In -1.86 -0.81 -2.33; O 0.01 -2.05 -2.32; O 2.45 2.14 -0.86; O -2.31 0.70 2.38; O 2.01 -2.75 -0.28", "imaginary_wavenumber_cm⁻¹": 157}, "end": {"hydrogen_is": "a hydroxyl", "hydrogen": [{"nearest_O_Å": 0.985, "next_O_Å": 1.84, "between_those_O_Å": 2.79, "nearest_O's_metals": "Zn at 2.02 Å (4 O), Zn at 2.18 Å (4 O), In at 2.24 Å (6 O)", "Bader_charge_e": 0.59}]}, "end_over_the_start_eV": {"r²SCAN": 0.05, "HSE06": 0.05, "DD-PBE0": 0.05, "HISS": 0.08, "HSE06, relaxed": 0.05}, "barrier_eV": {"r²SCAN": 0.44, "HSE06": 0.4, "DD-PBE0": 0.4, "HISS": 0.4, "HSE06, relaxed": 0.4}, "barrier's_range_across_methods": {"eV": 0.04, "percent_of_their_mean": 9}, "repeats": [{"method": "r²SCAN in VASP 6.6.1, with its usual PAW potentials (In_d, Ga_d, Zn, O and H), at 600 eV and at the same k-point and structures. Where a filled level lies within 0.5 eV of the conduction edge, the lower of a singlet and a triplet is taken. A charged cell's PBEsol start warns of BRMIX, as it begins from neutral atoms.", "barrier_eV": 0.42}], "zero-point_change_eV": -0.07, "rates": {"100 °C": {"prefactor_THz": 34.0, "log10_of_the_rate_per_second": {"r²SCAN": 7.6, "HSE06": 8.1, "DD-PBE0": 8.1, "HISS": 8.1, "HSE06, relaxed": 8.1}, "range_in_decades": 0.5, "H's_rate_over_D's": 2.2}, "250 °C": {"prefactor_THz": 17.0, "log10_of_the_rate_per_second": {"r²SCAN": 9.0, "HSE06": 9.4, "DD-PBE0": 9.3, "HISS": 9.4, "HSE06, relaxed": 9.4}, "range_in_decades": 0.4, "H's_rate_over_D's": 1.8}, "400 °C": {"prefactor_THz": 11.0, "log10_of_the_rate_per_second": {"r²SCAN": 9.8, "HSE06": 10.0, "DD-PBE0": 10.0, "HISS": 10.0, "HSE06, relaxed": 10.1}, "range_in_decades": 0.3, "H's_rate_over_D's": 1.6}}}, {"hop": "the proton moves to another O", "saddles_on_the_way": 2, "H_moves_Å": [3.77], "film's_change": {"furthest_move": "O by 1.20 Å", "move_over_0.5_Å": "1 O", "bonds_broken": "1 In–O and 1 Zn–O", "bonds_made": "1 In–O"}, "saddle": {"its_unstable_mode_moves_most": "H", "hydrogen": [{"nearest_O_Å": 1.189, "next_O_Å": 1.25, "between_those_O_Å": 2.43, "nearest_O's_metals": "In at 2.07 Å (5 O), In at 2.16 Å (6 O), In at 2.34 Å (6 O)", "Bader_charge_e": 0.59}], "atoms_within_3.5_Å_of_the_moving_H_xyz": "H 0.00 0.00 0.00; O 0.88 0.80 -0.11; O -0.87 -0.88 -0.09; In 0.54 0.36 -2.10; In -0.97 -0.05 2.18; O 1.04 -0.98 2.01; O -1.72 1.57 0.86; In 2.29 -1.02 0.34; In -2.62 0.07 -0.77; In 0.16 2.60 0.83; O -1.39 1.21 -2.11; Ga -0.57 -2.74 0.43; O 1.14 -2.80 -0.45; O 2.33 -0.88 -1.87; O -0.18 -1.56 -2.95; O -1.46 -2.20 2.07; O -0.03 1.73 3.00", "imaginary_wavenumber_cm⁻¹": 790}, "end": {"hydrogen_is": "a hydroxyl", "hydrogen": [{"nearest_O_Å": 0.979, "next_O_Å": 1.89, "between_those_O_Å": 2.78, "nearest_O's_metals": "Ga at 1.99 Å (5 O), In at 2.14 Å (6 O), In at 2.58 Å (6 O)", "Bader_charge_e": 0.57}]}, "end_over_the_start_eV": {"r²SCAN": 0.63, "HSE06": 0.54, "DD-PBE0": 0.53, "HISS": 0.4, "HSE06, relaxed": 0.54}, "barrier_eV": {"r²SCAN": 0.82, "HSE06": 0.76, "DD-PBE0": 0.76, "HISS": 0.68, "HSE06, relaxed": 0.76}, "barrier's_range_across_methods": {"eV": 0.14, "percent_of_their_mean": 18}, "zero-point_change_eV": -0.06, "rates": {"100 °C": {"prefactor_THz": 21.0, "log10_of_the_rate_per_second": {"r²SCAN": 2.3, "HSE06": 3.1, "DD-PBE0": 3.1, "HISS": 4.1, "HSE06, relaxed": 3.1}, "range_in_decades": 1.8, "H's_rate_over_D's": 4.0}, "250 °C": {"prefactor_THz": 8.7, "log10_of_the_rate_per_second": {"r²SCAN": 5.1, "HSE06": 5.6, "DD-PBE0": 5.6, "HISS": 6.4, "HSE06, relaxed": 5.6}, "range_in_decades": 1.3, "H's_rate_over_D's": 2.8}, "400 °C": {"prefactor_THz": 5.3, "log10_of_the_rate_per_second": {"r²SCAN": 6.6, "HSE06": 7.1, "DD-PBE0": 7.1, "HISS": 7.6, "HSE06, relaxed": 7.0}, "range_in_decades": 1.0, "H's_rate_over_D's": 2.3}}}, {"hop": "the proton moves to another O", "saddles_on_the_way": 2, "H_moves_Å": [2.27], "film's_change": {"furthest_move": "O by 0.89 Å", "move_over_0.5_Å": "1 O", "bonds_broken": "1 In–O and 1 Zn–O", "bonds_made": "1 In–O"}, "saddle": {"its_unstable_mode_moves_most": "H", "hydrogen": [{"nearest_O_Å": 1.219, "next_O_Å": 1.24, "between_those_O_Å": 2.39, "nearest_O's_metals": "Zn at 2.04 Å (4 O), In at 2.10 Å (5 O), In at 2.26 Å (6 O)", "Bader_charge_e": 0.6}], "atoms_within_3.5_Å_of_the_moving_H_xyz": "H 0.00 0.00 0.00; O 0.16 0.88 0.82; O -0.70 -0.80 -0.64; In -2.02 0.54 0.37; O 1.53 -1.58 0.76; Zn 1.16 -0.28 2.17; Zn 2.19 -0.81 -0.85; In 1.38 2.39 0.02; O 2.81 1.00 -0.71; In 0.30 -3.21 -0.02; In -1.58 -1.88 -2.19; O -2.08 -0.39 2.56; O -2.39 1.77 -1.51; O 0.47 3.00 -1.70", "imaginary_wavenumber_cm⁻¹": 1104}, "end": {"hydrogen_is": "a hydroxyl", "hydrogen": [{"nearest_O_Å": 0.993, "next_O_Å": 1.76, "between_those_O_Å": 2.61, "nearest_O's_metals": "Zn at 2.10 Å (4 O), In at 2.14 Å (5 O), In at 2.31 Å (6 O)", "Bader_charge_e": 0.6}]}, "end_over_the_start_eV": {"r²SCAN": 0.76, "HSE06": 0.7, "DD-PBE0": 0.69, "HISS": 0.58, "HSE06, relaxed": 0.7}, "barrier_eV": {"r²SCAN": 0.94, "HSE06": 0.89, "DD-PBE0": 0.89, "HISS": 0.82, "HSE06, relaxed": 0.89}, "barrier's_range_across_methods": {"eV": 0.12, "percent_of_their_mean": 13}, "zero-point_change_eV": -0.09, "rates": {"100 °C": {"prefactor_THz": 120.0, "log10_of_the_rate_per_second": {"r²SCAN": 1.4, "HSE06": 2.1, "DD-PBE0": 2.1, "HISS": 3.0, "HSE06, relaxed": 2.1}, "range_in_decades": 1.6, "H's_rate_over_D's": 4.7}, "250 °C": {"prefactor_THz": 40.0, "log10_of_the_rate_per_second": {"r²SCAN": 4.5, "HSE06": 5.1, "DD-PBE0": 5.1, "HISS": 5.7, "HSE06, relaxed": 5.0}, "range_in_decades": 1.1, "H's_rate_over_D's": 3.1}, "400 °C": {"prefactor_THz": 22.0, "log10_of_the_rate_per_second": {"r²SCAN": 6.3, "HSE06": 6.7, "DD-PBE0": 6.7, "HISS": 7.2, "HSE06, relaxed": 6.7}, "range_in_decades": 0.9, "H's_rate_over_D's": 2.5}}}]}, {"charge": "−1", "start": {"hydrogen_is": "H on metal", "hydrogen": [{"nearest_O_Å": 2.4, "its_metals": "In at 1.86 Å (5 O), In at 2.16 Å (6 O), In at 2.45 Å (6 O)", "Bader_charge_e": -0.45}]}, "search": "22 relaxations at neighbouring places, 11 NEBs and 17 saddles", "ionising": "It can give electrons to the conduction band, as it becomes a hydroxyl. In r²SCAN the lowest such way found has its top 0.77 eV over the start. That is only an upper bound, and has no rate, since the band lies well over its true edge at this k-point.", "hops": "None with a converged saddle and its electrons trapped all the way was found within about 2.5 eV, which doesn't show that there is none."}], "note_on_the_runs": "A run of rough relaxations has up to four, with the time of all and the steps of the longest.", "run_times": ["rough r²SCAN relaxations of a search, in our DFT code, 10 runs (175 atoms): 155 to 557 s each on 8 vCPUs (AMD EPYC, Intel Xeon).", "rough r²SCAN bands, with their saddles and descents, in our DFT code, 42 runs (175 atoms): 163 to 2,296 s each on 8 vCPUs (AMD EPYC).", "r²SCAN saddle search and single point, in our DFT code, 4 runs (175 atoms): 285 to 545 s each on 8 vCPUs (AMD EPYC).", "single points in HSE06, DD-PBE0, HISS, with the search for lower states, in our DFT code, 6 runs (175 atoms): 39 to 73 s each on one H200.", "HSE06 saddle search and single point, in our DFT code, 3 runs (175 atoms): 31 to 40 s each on one H200.", "r²SCAN relaxation and single point, in our DFT code, 3 runs (175 atoms): 243 to 282 s each on 8 vCPUs (AMD EPYC).", "HSE06 relaxation and single point, in our DFT code, 3 runs (175 atoms): 22 to 29 s each on one H200.", "the whole cell's rough r²SCAN force constants, by finite differences, in our DFT code, 4 runs (175 atoms): 209 to 248 s each on one H200."]}